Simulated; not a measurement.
{"formula": "Ba2BiBr", "space_group": "R-3m", "property": "electric field gradients and quadrupole couplings", "method": {"name": "r²SCAN+rVV10", "program": "dft", "known_error": "In our tests on 74 crystals, 83 quadrupole couplings of various elements lay typically 10% from the measured ones, and within 25% four times in five, though small ones can be far off."}, "notes": ["The gradients are for atoms at rest. Vzz is the tensor's principal value of largest size. A coupling is the size of eQVzz/h, for the isotope's tabulated quadrupole moment Q (Stone, IAEA, INDC(NDS)-0833, 2021, and for Bi arXiv:2503.19488). The gradients are calculated with harder PAW data than usual, which can change the gradients at elements other than Bi by about a tenth.", "Spin–orbit coupling is left out, which can move the gradients at and beside Bi. In our tests it moved some heavy elements' by next to nothing, and Bi's in Bi₂Se₃ by over half.", "The remaining notes are on the crystal's structure and ground state.", "Without spin–orbit coupling, the gap in r²SCAN+rVV10 of a compound of Pb, Bi or Po can be far wider than the real one, as it is in PbTe and Bi₂Te₃.", "With spin–orbit coupling a gap in r²SCAN+rVV10 is usually too narrow, so it needn't be nearer the real one than the gap without."], "structure": {"cell": {"a": 5.061, "c": 22.89}, "sites": [["Ba", "6c", 0, 0, 0.2531], ["Bi", "3a", 0, 0, 0], ["Br", "3b", 0, 0, 0.5]], "relaxed_in": "r²SCAN+rVV10", "starting_structure": "a calculated one, made by putting other elements into a structure from the Materials Project or the Crystallography Open Database and relaxing it with the learned potential PET-OMat"}, "values": {"sites": {"Ba": {"Vzz_1e21_V_per_m2": 5.43, "asymmetry": 0.0, "isotope": "137Ba", "quadrupole_coupling_size_MHz": 31.0, "highest_NQR_line_MHz": 15.5}, "Bi": {"Vzz_1e21_V_per_m2": 14.3, "asymmetry": 0.0, "Vzz_axis": "along c", "isotope": "209Bi", "quadrupole_coupling_size_MHz": 145, "highest_NQR_line_MHz": 24.2}, "Br": {"Vzz_1e21_V_per_m2": -5.53, "asymmetry": 0.0, "isotope": "79Br", "quadrupole_coupling_size_MHz": 41.2, "highest_NQR_line_MHz": 20.6}}}, "ground_state": {"method": "r²SCAN+rVV10", "program": "dft", "energy_above_hull_meV_per_atom": 50, "magnetic_order": "none"}, "notes_on_the_results": {"notes": ["By Löwdin's projections, Bi's p orbital along the axis of Vzz holds 1.34 electrons, and the two across it 1.33 each on average. These counts move charge from anions to cations, so they compare only between sites with like neighbours, and to about 0.03 electron. In our tests an imbalance of under 0.2 electron followed the gradient poorly."]}, "run_times": {"this_property": ["r²SCAN+rVV10 single point with electric field gradients (4 atoms, 256 k-points, 800 eV cutoff): 46 s on 4 vCPUs (Intel Xeon).", "r²SCAN+rVV10 single point (4 atoms, 256 k-points): 12 s on 4 vCPUs (Intel Xeon).", "Together these used 3.9 vCPU-minutes."]}}